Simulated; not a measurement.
{"series": "The resistivity of foreign atoms on the Cu site 2b of Cu3Al", "what_changes": "the foreign element", "about": "These values are gathered from the members' own records, and the series may have further members that aren't given here. A pair of members is compared in the methods that have both. The methods disagree on it if two put it in opposite orders, each by more than any stated margin, and it's otherwise too close to tell if one is within that margin. Signs are counted likewise. A percentage is null where the mean size is within the margin. Agreement between methods doesn't show that they're right.", "quantities": [{"quantity": "the added resistivity in the dilute limit, in µΩ·cm per at.%, as a mean over directions", "methods_and_checks": ["The cold residual resistivity of a lone relaxed defect, by plane-wave PAW DFT, with no spin–orbit coupling. This method passed its lab check on elemental metals. The main method differed from the measured residual resistivities of 67 solutes and vacancies, in 12 elemental metals, by 30% on average, where our limit for passing is 35%. The 6 vacancies were off by a factor of 1.6 on average (5 too high), and the 12 solutes in cobalt by a factor of 1.6 on average (11 too low). The worst was a magnetic solute, too low by a factor of 4.9 in r²SCAN, but within a quarter in three other functionals. The main method differed from 6 less certain values, among them Ru's only two, by a factor of 2.3 on average. We found no measurement for Rh, Ir or a compound."], "members": [{"member": "C bound to a vacancy on the Cu site 2b", "r²SCAN": 12.6, "PBEsol": 12.2, "RPBE": 11.8, "LAK": 12.7}, {"member": "O bound to a vacancy on the Cu site 2b", "r²SCAN": 12.7, "PBEsol": 12.4, "RPBE": 11.9, "LAK": 12.8}, {"member": "Cl", "r²SCAN": 15.5, "PBEsol": 15.2, "RPBE": 14.3, "LAK": 15.5}], "agreement": {"margin": 0.1, "all methods": {"on_each_member's_sign": {"agree": 3, "disagree": 0}, "on_each_pair's_order": {"agree": 2, "disagree": 0, "too_close_to_tell": 1}}, "PBEsol against r²SCAN": {"on_each_member's_sign": {"agree": 3, "disagree": 0}, "on_each_pair's_order": {"agree": 2, "disagree": 0, "too_close_to_tell": 1}, "mean_difference": -0.333, "mean_absolute_difference_as_percent_of_the_mean_size": 2.5, "mean_absolute_difference_in_changes_between_members_as_percent_of_their_mean_size": 3.4}, "RPBE against r²SCAN": {"on_each_member's_sign": {"agree": 3, "disagree": 0}, "on_each_pair's_order": {"agree": 2, "disagree": 0, "too_close_to_tell": 1}, "mean_difference": -0.933, "mean_absolute_difference_as_percent_of_the_mean_size": 6.9, "mean_absolute_difference_in_changes_between_members_as_percent_of_their_mean_size": 13.8}, "LAK against r²SCAN": {"on_each_member's_sign": {"agree": 3, "disagree": 0}, "on_each_pair's_order": {"agree": 2, "disagree": 0, "too_close_to_tell": 1}, "mean_difference": 0.0667, "mean_absolute_difference_as_percent_of_the_mean_size": 0.5, "mean_absolute_difference_in_changes_between_members_as_percent_of_their_mean_size": 3.4}}}]}